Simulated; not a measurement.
{"formula": "LaRu3B2", "space_group": "P6/mmm", "property": "electric field gradients and quadrupole couplings", "method": {"name": "r²SCAN", "program": "dft", "known_error": "In our tests on 74 crystals, 83 quadrupole couplings of various elements lay typically 10% from the measured ones, and within 25% four times in five, though small ones can be far off."}, "notes": ["The gradients are for atoms at rest. Vzz is the tensor's principal value of largest size. A coupling is the size of eQVzz/h, for the isotope's tabulated quadrupole moment Q (Stone, IAEA, INDC(NDS)-0833, 2021)."], "caution": "Some of these results are doubtful; see the notes after them.", "structure": {"cell": {"a": 5.582, "c": 3.018}, "sites": [["La", "1a", 0, 0, 0], ["Ru", "3g", 0.5, 0, 0.5], ["B", "2c", "1/3", "2/3", 0]], "relaxed_in": "r²SCAN", "starting_structure": "a measured one from the Crystallography Open Database"}, "values": {"sites": {"La": {"Vzz_1e21_V_per_m2": 36.9, "asymmetry": 0.0, "isotope": "139La", "quadrupole_coupling_size_MHz": 184, "highest_NQR_line_MHz": 39.4}, "Ru": {"Vzz_1e21_V_per_m2": 7.69, "asymmetry": 0.77, "isotope": "101Ru", "quadrupole_coupling_size_MHz": 85.5, "highest_NQR_line_MHz": 23.5}, "B": {"Vzz_1e21_V_per_m2": -0.12, "asymmetry": 0.0, "Vzz_axis": "along c", "isotope": "11B", "quadrupole_coupling_size_MHz": 0.114, "highest_NQR_line_MHz": 0.057}}}, "ground_state": {"method": "r²SCAN", "program": "dft", "energy_above_hull_meV_per_atom": 50, "magnetic_order": "none"}, "notes_on_the_results": {"notes": ["By Löwdin's projections, B's p orbital along the axis of Vzz holds 0.84 electrons, and the two across it 0.82 each on average. These counts move charge from anions to cations, so they compare only between sites with like neighbours, and to about 0.03 electron. In our tests an imbalance of under 0.2 electron followed the gradient poorly.", "At La and Ru, a coarser mesh of k-points may change the gradient by up to a quarter, or by 0.04 × 10²¹ V/m² where it is small."]}, "run_times": {"this_property": ["r²SCAN single point with electric field gradients, 2 runs (6 atoms): 38 s (3,024 k-points) and 55 s (6,075 k-points) on 4 vCPUs (Intel Xeon).", "r²SCAN single point (6 atoms, 1,296 k-points): 5 s on 4 vCPUs (AMD EPYC).", "Together these used 6.5 vCPU-minutes."]}}